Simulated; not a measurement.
{"formula": "V4O7F5", "space_group": "P1", "property": "magnetic ground state among collinear orders", "method": {"name": "r²SCAN+U (U = 1 eV on V)", "program": "dft", "known_error": "On oxides and halides with a U in our tests, it told rightly whether a magnet has a net moment or is an antiferromagnet in 158 of 184, missed measured ordered moments by 0.3 μB on average, and gave an order to 10 of 11 that really have none. Its competing phases and elements may have used any of our builds. Put on one zero, their energies agreed within 0.13 meV per atom in nine of ten, but about one magnetic run in fifty ended in another state."}, "notes": ["The moments are spins alone, and a site's is that within a sphere whose radius is about 0.4 of its atom's shortest bond.", "A label such as V1 counts that element's sites, in the structure's order.", "A U can give moments to a compound with one d electron that really has none, as it does the metal SrVO₃, and VO₂, whose ions really pair."], "caution": "Some of these results are doubtful; see the notes after them.", "structure": {"cell": {"a": 5.066, "b": 5.217, "c": 7.421, "alpha": 88.02, "beta": 89.57, "gamma": 88.63}, "sites": [["V", "1a", 0, 0, 0], ["V", "1a", 0.06, 0.9926, 0.4949], ["V", "1a", 0.4739, 0.5205, 0.9287], ["V", "1a", 0.5554, 0.4859, 0.4284], ["O", "1a", 0.108, 0.0105, 0.7086], ["O", "1a", 0.2279, 0.7099, 0.0043], ["O", "1a", 0.2966, 0.7966, 0.4259], ["O", "1a", 0.4189, 0.5094, 0.717], ["O", "1a", 0.6155, 0.5078, 0.2156], ["O", "1a", 0.7329, 0.2344, 0.4998], ["O", "1a", 0.9286, 0.0111, 0.2105], ["F", "1a", 0.2284, 0.3045, 0.4149], ["F", "1a", 0.3212, 0.2081, 0.0077], ["F", "1a", 0.7167, 0.7982, 0.911], ["F", "1a", 0.797, 0.7319, 0.5123], ["F", "1a", 0.8055, 0.3057, 0.917]], "relaxed_in": "r²SCAN+U (U = 1 eV on V)", "starting_structure": "a calculated one from the Materials Project"}, "values": {"magnetic_order": "antiferromagnetic", "kind_of_order_is_decided_in_this_method": true, "net_moment_μB_per_formula_unit": 0.0, "site_moments_μB": {"V1": [0.67, -0.67], "V3": [0.15, -0.15], "O2": [0.09, -0.09], "O7": [0.11, -0.11]}, "list_of_orders": [{"order": "the ground state's order (spins opposed in all of the V1–V1 pairs at 5.07 Å, all at 5.22 Å and none at 7.42 Å)", "energy_meV_per_magnetic_atom": -4.3}, {"order": "spins opposed in all of the V1–V1 pairs at 5.07 Å, all at 5.22 Å and all at 7.42 Å", "energy_meV_per_magnetic_atom": -4.3}, {"order": "spins opposed in all of the V1–V1 pairs at 5.07 Å, none at 5.22 Å and none at 7.42 Å", "energy_meV_per_magnetic_atom": -2.5}, {"order": "spins opposed in all of the V1–V1 pairs at 5.07 Å, none at 5.22 Å and all at 7.42 Å", "energy_meV_per_magnetic_atom": -2.5}, {"order": "parallel spins", "energy_meV_per_magnetic_atom": 0}]}, "ground_state": {"method": "r²SCAN+U", "program": "dft", "energy_above_hull_meV_per_atom": 41}, "notes_on_the_results": {"notes": ["By their coarse meshes of k-points, the list's energies can be several meV off.", "Another structure of this formula, one from the Materials Project in space group P1 too but with its atoms arranged differently, lies 30 meV per atom below the crystal.", "Spins are opposed in all of the V1–V1 pairs at 5.07 Å and in all at 5.22 Å. The spins form alternating (110) layers, 3.7 Å apart.", "This is the lowest state found from nine collinear starts. The list's distances and energies, per magnetic atom, are from rougher runs with fewer k-points, on the structure relaxed from parallel spins. With the full k-points, and relaxed only where that promised a gain, this state lies 4.3 meV per magnetic atom below parallel spins. Relaxing this order promised next to no gain, so its structure is the one to which the parallel start relaxed. The list leaves out further states, from −1.4 up. The atoms that count as magnetic here are 1/4 of the V.", "The electrons with a U may settle in several states, and this is the lowest that a search found in this cell."]}}